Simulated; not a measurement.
{"formula": "Ag4O2N2S", "space_group": "Pna2_1", "property": "relaxed structure and formation energy", "method": {"name": "r²SCAN", "program": "dft", "known_error": "On compounds other than oxides and halides in our tests, it missed measured formation enthalpies by 0.06 eV per atom and volumes by 1.6% on average. Its competing phases and elements may have used any of our builds. Put on one zero, their energies agreed within 0.13 meV per atom in nine of ten, but about one magnetic run in fifty ended in another state."}, "notes": ["A learned potential took the relaxation's first steps, and DFT finished it. No distortion of lower symmetry was looked for, except any that an order of spins or orbitals brings, so the crystal may be unstable against one.", "The hull is built from a list of measured and predicted phases of these elements, in the same method. Most of those were relaxed by a learned potential and then loosely by DFT, which in a few left the potential's cell as it was.", "In our tests the cohesive energies of 22 transition metals missed by 0.4 eV per atom on average, and a compound carries its elements' errors in proportion.", "A label such as Ag1 counts that element's sites, in the structure's order.", "Our list of phases has no other structure of this formula, so none was compared.", "r²SCAN puts Cu's and Ag's filled d levels too high, so such a compound's gap is typically 0.6 to 1.1 eV too narrow, and can close."], "structure": {"cell": {"a": 10.325, "b": 5.86, "c": 8.95}, "sites": [["Ag", "4a", 0.0539, 0.2044, 0], ["Ag", "4a", 0.1028, 0.5928, 0.2146], ["Ag", "4a", 0.1382, 0.9277, 0.7358], ["Ag", "4a", 0.1912, 0.5251, 0.5566], ["O", "4a", 0.0828, 0.2554, 0.4511], ["O", "4a", 0.2361, 0.4965, 0.8987], ["N", "4a", 0.0391, 0.9116, 0.2974], ["N", "4a", 0.1822, 0.2481, 0.1917], ["S", "4a", 0.1443, 0.0965, 0.3393]], "relaxed_in": "r²SCAN", "before_relaxation": {"source": "a measured one from the Crystallography Open Database", "space_group": "Pna2_1", "cell": {"a": 10.42, "b": 5.78, "c": 8.95}, "sites": [["Ag", "4a", 0.0565, 0.2022, 0], ["Ag", "4a", 0.0996, 0.596, 0.2089], ["Ag", "4a", 0.1406, 0.9276, 0.736], ["Ag", "4a", 0.1931, 0.518, 0.5608], ["O", "4a", 0.0807, 0.2615, 0.4488], ["O", "4a", 0.2419, 0.4956, 0.9033], ["N", "4a", 0.0352, 0.9145, 0.3016], ["N", "4a", 0.1829, 0.2485, 0.1934], ["S", "4a", 0.1402, 0.099, 0.3401]]}}, "values": {"formation_energy_eV_per_atom": -0.027, "energy_above_hull_meV_per_atom": 397, "cohesive_energy_eV_per_atom": 3.33, "band_gap_eV": 1.01, "gap_is_direct": true, "least_direct_gap_eV": 1.01, "density_g_per_cm3": 6.42, "volume_Å3_per_atom": 15.04, "magnetic_order": "none", "dimensions_of_bonding": 3, "is_polar": true, "nearest_neighbours_Å": {"O–S": 1.47, "N–S": 1.58, "Ag–N": 2.11, "Ag–O": 2.15}, "neighbours": {"Ag1": "2 N at 2.16 and 2.18 Å (165° apart), 1 O at 2.70 Å and 5 Ag at 2.88 to 3.03 Å [1 more O at 3.07 Å]", "Ag2": "2 N at 2.11 and 2.19 Å (165° apart), 2 Ag at 2.85 and 3.02 Å and 1 O at 2.90 Å [AgN₂O, flat, with angles of 58, 109 and 165°; 2 more O at 3.17 to 3.20 Å]", "Ag3": "2 N at 2.13 and 2.17 Å (175° apart) and 4 Ag (1 at 2.85, 1 at 2.90 and 2 at 3.00 Å)", "Ag4": "1 O at 2.15 Å, 1 N at 2.21 Å (O–Ag–N 169°) and 3 Ag (1 at 2.88, 1 at 2.90 and 1 at 3.03 Å)", "O1": "1 S at 1.51 Å and 2 Ag at 2.15 and 2.90 Å", "O2": "1 S at 1.47 Å and 1 Ag at 2.70 Å (S–O–Ag 164°)", "N1": "1 S at 1.58 Å and 3 Ag (1 at 2.11, 1 at 2.13 and 1 at 2.16 Å)", "N2": "1 S at 1.64 Å and 4 Ag at 2.17 to 2.21 Å", "S": "2 O at 1.47 and 1.51 Å and 2 N at 1.58 and 1.64 Å"}, "shortest_distances_of_other_pairs_Å": {"Ag–S": 3.06}, "lowest_mixture_of_other_formulas": [{"formula": "Ag3SO4", "space_group": "Fm-3m", "share_of_atoms": 0.444, "formation_energy_eV_per_atom": -0.901, "structure_is_from": "our own calculations"}, {"formula": "N2", "space_group": "Pa-3", "share_of_atoms": 0.222, "formation_energy_eV_per_atom": -0.016, "structure_is_from": "the Materials Project"}, {"formula": "Ag2S", "space_group": "Cmcm", "share_of_atoms": 0.167, "formation_energy_eV_per_atom": -0.125, "structure_is_from": "the Materials Project"}, {"formula": "Ag", "share_of_atoms": 0.167}], "energy_above_that_mixture_meV_per_atom": 397}, "measured": ["Measured at an unlisted temperature: a = 10.420 Å, b = 5.780 Å and c = 8.950 Å (Kratky and Popitsch, Acta Crystallographica B, 1980; COD 2105367). The relaxed volume is 0.5% larger. In the measured cell, the relaxed fractional coordinates put every atom within 0.07 Å of its measured place.", "Measured: volume 14.97 Å³/atom (diffraction)."], "notes_on_the_results": {"notes": ["Through its 0 to 1 O and 1 to 2 N, each Ag shares an edge with 0 to 1 S, and corners with 4 to 6 Ag (Ag–N/O–Ag 77 to 145°) and 1 to 3 S. Through its 2 O and 2 N, S shares an edge with 1 Ag, and corners with 8 Ag.", "The formation energy is relative to fcc Ag, O₂ molecules, N₂ molecules and orthorhombic S₈.", "The relaxed crystal is itself among the listed phases, one from the Materials Project, and the Materials Project or the COD lists a sample in its space group.", "No moments survive from a start with parallel spins.", "The band gap is direct, at Γ."]}, "run_times": {"relaxation_and_ground_state": ["The learned potential PET-MAD, first guess at the structure, which DFT may not use (36 atoms): 11 s on 4 vCPUs (Intel Xeon).", "r²SCAN single point (36 atoms, 24 k-points, spin-polarised): 14 s on 16 vCPUs (AMD EPYC).", "r²SCAN single point (36 atoms, 90 k-points): 4.7 min on 4 vCPUs (AMD EPYC 7R43).", "r²SCAN relaxation (36 atoms, 54 k-points, 7 steps): 29 s on 16 vCPUs (AMD EPYC).", "r²SCAN single point with band energies (36 atoms, 24 k-points, bands at 58 k-points): 38 s on 16 vCPUs (AMD EPYC).", "r²SCAN single point with band energies (36 atoms, 24 k-points, bands at 4 k-points): 45 s on 4 vCPUs (Intel Xeon).", "Together these used 44 vCPU-minutes."]}}